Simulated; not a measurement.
{"material": "ZrO2 with Ge on 12.5% of the cation sites, with the dopants filling adjacent cation planes in turn, normal to the polar phase's b axis, stress-free", "series": ["ZrO2 with 4 Ge on cation sites, in a cell of 32 formula units, stress-free: the dopants' arrangement changes", "ZrO2 with 4 X on cation sites, in a cell of 32 formula units, with the dopants filling adjacent cation planes in turn, normal to the polar phase's b axis, stress-free: the element X changes", "ZrO2 with n Ge on cation sites, in a cell of 32 formula units, with the dopants filling adjacent cation planes in turn, normal to the polar phase's b axis, stress-free: the number n changes"], "method": "Plane-wave PAW DFT in our DFT code, with static nuclei, in a neutral periodic cell of 32 formula units, Zr28Ge4O64. Structures were searched with the learned potential PET-MAD, which also proposed the steps, and relaxed on r²SCAN+rVV10's forces at the k-point (¼, ¼, ¼). Values in r²SCAN, PBEsol and LDA are each relaxed again in that functional, on its own lattice, and HSE06's are single points on the r²SCAN+rVV10 structures. Energies, gaps and charges are taken on four k-points that include Γ, after a search for lower electronic states, which also tries spin in the main method, and in the others if the gap is narrow. A gap is between the last filled and the first empty level there, a defect's included. The smooth cutoff is centred at 570 eV, or 510 eV in HSE06. The cell's edges are free and its angles held, but for the monoclinic phase's own. The polar phase's long axis is a, its polar and spacer layers alternate along b, and its polar axis is c. Space groups are those of the pure oxides. Each phase was tested for a plateau by relaxing its atoms further, towards 0.001 eV/Å, and then its cell if they moved, and any fall of over 0.5 meV per formula unit was kept. Coordinations are Hoppe's effective ones, with their weighted bond lengths. The search for the tetragonal phase leans against forms in which Hf and Zr lose their eighth bond, and of two searches for a sevenfold phase, one that keeps it whole is preferred to one that half collapses. Two cells' levels are lined up by the mean electrostatic potential at their O atoms. There is no vibrational, surface or interface energy.", "known_errors": ["The checks against measurements give mean differences, for r²SCAN+rVV10 unless another method is named. Our marks were set beforehand. A value's is in brackets, and changes between compositions or stresses have to be within 50% of their size, with 80% going the right way.", "The polar phase's lattice constants, against measured ones of HfO2 with Ce, Y or Zr and of ZrO2: 0.6% off on 16 values (mark 1%). This met our marks.", "The HSE06 gap, against a film of Hf0.5Zr0.5O2: 6% too high on 1 value (mark 10%). This met our marks.", "The tetragonal phase's energy over the monoclinic's at 0 K, against the heats of that change in hot HfO2 and ZrO2: 28% too high on 2 values (mark 30%); the change is 98% off. This missed our marks.", "Whether the dopants with which one lab found a high remanent polarisation (Y, La, Sr, Ba, Nd, Sm and Er) favour polar over monoclinic HfO2, at 6.25%, more than those with a low one (Al, Ga, In, Mg, Co and Ni): 42 of 42 pairs go the right way. This met our marks. The order within either group wasn't tested.", "Which way HfO2's phases move with more Y, Sr, Ba, Mg or Ce, against experiment: 5 of 6 go the right way. This met our marks. The wrong one is Mg's.", "Other dopants weren't checked, nor the effects of vacancies or strain.", "VASP's r²SCAN+rVV10 differs by 6% on 23 energies (of 36 meV per formula unit on average).", "In undoped crystals, on 33 energies (of 47 meV per formula unit on average), the differences from the RPA are 6% for r²SCAN+rVV10, 33% for r²SCAN, 13% for PBEsol, 35% for LDA and 50% for HSE06.", "A doped cell's stress-free phases are searched twice, the second time harder. So a lower form may remain.", "Another quasi-random arrangement of the dopants changed 84 energies between phases by 24% on average, and 28 meV per formula unit at most."], "doubts": ["Some of these results are doubtful; see the notes after them."], "energy_over_the_monoclinic_phase_meV_per_formula_unit": {"antipolar orthorhombic (Pbca)": {"r²SCAN+rVV10": 75.9, "r²SCAN": 95.6, "PBEsol": 86.0, "LDA": 69.7, "HSE06": 113.4, "methods_agree_on_the_sign": "yes"}, "tetragonal (P4₂/nmc)": {"r²SCAN+rVV10": -22.0, "r²SCAN": -1.2, "PBEsol": -1.7, "LDA": -35.2, "HSE06": 12.5, "methods_agree_on_the_sign": "no"}}, "lowest_of_these": {"r²SCAN+rVV10": "tetragonal", "r²SCAN": "tetragonal or monoclinic (within 2 meV)", "PBEsol": "tetragonal or monoclinic (within 2 meV)", "LDA": "tetragonal", "HSE06": "monoclinic"}, "phases": {"polar orthorhombic (Pca2₁)": {"search": "PET-MAD relaxed 27 starts, of which 0 kept this phase, and r²SCAN+rVV10 refined 2.", "not_found": "In r²SCAN+rVV10 it relaxed to a structure nearer to the tetragonal phase. It ended 0.20 Å rms from the pure tetragonal phase, with 0 atoms over 0.7 Å from its sites, and 12% of the way to the monoclinic phase. That end lies at -22.0 meV per formula unit from the monoclinic phase."}, "monoclinic (P2₁/c)": {"search": "PET-MAD relaxed 51 starts, of which 51 kept this phase, and r²SCAN+rVV10 refined 2.", "r²SCAN+rVV10": {"a_b_c_A": [5.361, 5.086, 5.116], "angles_deg": [90.0, 90.0, 98.3], "volume_per_cation_site_A3": 34.51, "by_element": {"Ge": {"coordination": 4.9, "bond_A": 1.86, "bader_charge_e": 2.52}, "Zr": {"coordination": 6.5, "bond_A": 2.131, "bader_charge_e": 2.69}, "O": {"coordination": 3.1, "bond_A": 2.085, "bader_charge_e": -1.33}}}, "r²SCAN": {"a_b_c_A": [5.376, 5.099, 5.131], "angles_deg": [90.0, 90.0, 98.5]}, "PBEsol": {"a_b_c_A": [5.343, 5.082, 5.123], "angles_deg": [90.0, 90.0, 98.8]}, "LDA": {"a_b_c_A": [5.298, 5.044, 5.084], "angles_deg": [90.0, 90.0, 98.7]}, "gap_eV": {"r²SCAN+rVV10": 4.26, "r²SCAN": 4.25, "PBEsol": 3.61, "LDA": 3.63, "HSE06": 5.39}}, "antipolar orthorhombic (Pbca)": {"search": "PET-MAD relaxed 51 starts, of which 51 kept this phase, and r²SCAN+rVV10 refined 4.", "r²SCAN+rVV10": {"a_b_c_A": [5.226, 5.002, 5.062], "volume_per_cation_site_A3": 33.08, "by_element": {"Ge": {"coordination": 5.0, "bond_A": 1.885, "bader_charge_e": 2.5}, "Zr": {"coordination": 6.7, "bond_A": 2.144, "bader_charge_e": 2.69}, "O": {"coordination": 3.2, "bond_A": 2.098, "bader_charge_e": -1.33}}}, "r²SCAN": {"a_b_c_A": [5.239, 5.018, 5.078]}, "PBEsol": {"a_b_c_A": [5.215, 4.995, 5.052]}, "LDA": {"a_b_c_A": [5.175, 4.959, 5.011]}, "gap_eV": {"r²SCAN+rVV10": 4.01, "r²SCAN": 4.03, "PBEsol": 3.39, "LDA": 3.43, "HSE06": 5.15}}, "tetragonal (P4₂/nmc)": {"search": "PET-MAD relaxed 67 starts, of which 67 kept this phase, and r²SCAN+rVV10 refined 3.", "r²SCAN+rVV10": {"a_b_c_A": [5.16, 5.024, 5.086], "volume_per_cation_site_A3": 32.96, "by_element": {"Ge": {"coordination": 4.0, "bond_A": 1.783, "bader_charge_e": 2.5}, "Zr": {"coordination": 6.9, "bond_A": 2.161, "bader_charge_e": 2.7}, "O": {"coordination": 2.9, "bond_A": 2.071, "bader_charge_e": -1.34}}, "rms_shift_from_the_pure_phase_A": 0.2, "share_of_Hf_and_Zr_with_eight_bonds_of_those_that_vacancies_allow": 1}, "r²SCAN": {"a_b_c_A": [5.192, 5.034, 5.089]}, "PBEsol": {"a_b_c_A": [5.084, 5.014, 5.131]}, "LDA": {"a_b_c_A": [5.061, 4.978, 5.064]}, "gap_eV": {"r²SCAN+rVV10": 4.45, "r²SCAN": 4.46, "PBEsol": 3.9, "LDA": 3.94, "HSE06": 5.64}}, "non-polar orthorhombic (Pbcn)": {"search": "PET-MAD relaxed 27 starts, of which 0 kept this phase, and r²SCAN+rVV10 refined 2.", "not_found": "In r²SCAN+rVV10 it relaxed to a structure nearer to the tetragonal phase. It ended 0.20 Å rms from the pure tetragonal phase, with 0 atoms over 0.7 Å from its sites, and 12% of the way to the monoclinic phase. That end lies at -22.0 meV per formula unit from the monoclinic phase."}}, "r²SCAN+rVV10_structure_of_the_polar_start's_end": {"cell_A": [[10.32, 0.0, 0.0], [0.0, 10.047, 0.0], [0.0, 0.0, 10.172]], "fractional_positions": {"Ge": "0.9998 0.9999 0.0220; 0.9998 0.9999 0.5178; 0.2521 0.9999 0.7699; 0.7475 0.9999 0.7699", "Zr": "0.9999 0.2506 0.2699; 0.9998 0.2391 0.7699; 0.9998 0.4999 0.0136; 0.9998 0.4999 0.5262; 0.9998 0.7492 0.2698; 0.9998 0.7607 0.7699; 0.2483 0.9999 0.2699; 0.2462 0.2479 0.0241; 0.2548 0.2463 0.5249; 0.2460 0.4999 0.2699; 0.2455 0.4999 0.7699; 0.2547 0.7535 0.0149; 0.2461 0.7519 0.5157; 0.4998 0.9999 0.0194; 0.4998 0.9999 0.5203; 0.4998 0.2504 0.2699; 0.4998 0.2530 0.7699; 0.4998 0.5000 0.0194; 0.4998 0.4999 0.5204; 0.4998 0.7494 0.2699; 0.4998 0.7469 0.7699; 0.7513 0.9999 0.2699; 0.7449 0.2463 0.0149; 0.7535 0.2479 0.5157; 0.7537 0.4999 0.2698; 0.7541 0.4999 0.7699; 0.7535 0.7519 0.0241; 0.7449 0.7535 0.5248", "O": "0.1519 0.1478 0.1766; 0.1014 0.1040 0.4203; 0.1649 0.1252 0.6830; 0.0823 0.1238 0.9297; 0.1049 0.3843 0.1355; 0.1464 0.3577 0.3830; 0.1052 0.3674 0.6357; 0.1432 0.3671 0.8838; 0.1463 0.6421 0.1568; 0.1048 0.6154 0.4042; 0.1431 0.6327 0.6559; 0.1051 0.6323 0.9040; 0.1014 0.8958 0.1194; 0.1518 0.8520 0.3632; 0.0823 0.8760 0.6101; 0.1649 0.8746 0.8568; 0.3948 0.1300 0.1334; 0.3537 0.1244 0.3870; 0.4114 0.1449 0.6269; 0.3401 0.1029 0.8825; 0.3536 0.3760 0.1513; 0.3956 0.3710 0.4030; 0.3546 0.3843 0.6500; 0.3935 0.3621 0.9046; 0.3955 0.6288 0.1369; 0.3535 0.6238 0.3886; 0.3934 0.6378 0.6353; 0.3545 0.6155 0.8899; 0.3536 0.8754 0.1528; 0.3948 0.8698 0.4064; 0.3401 0.8969 0.6573; 0.4113 0.8549 0.9129; 0.6460 0.1244 0.1528; 0.6049 0.1299 0.4063; 0.6595 0.1030 0.6573; 0.5882 0.1449 0.9129; 0.6041 0.3710 0.1369; 0.6461 0.3760 0.3886; 0.6063 0.3621 0.6353; 0.6452 0.3844 0.8899; 0.6461 0.6238 0.1513; 0.6041 0.6288 0.4030; 0.6451 0.6155 0.6500; 0.6062 0.6378 0.9045; 0.6049 0.8698 0.1334; 0.6460 0.8754 0.3869; 0.5883 0.8549 0.6269; 0.6595 0.8969 0.8825; 0.8982 0.1041 0.1194; 0.8478 0.1478 0.3632; 0.9174 0.1237 0.6101; 0.8347 0.1251 0.8568; 0.8534 0.3578 0.1568; 0.8948 0.3844 0.4043; 0.8565 0.3671 0.6560; 0.8945 0.3674 0.9040; 0.8948 0.6155 0.1354; 0.8533 0.6421 0.3829; 0.8945 0.6324 0.6357; 0.8565 0.6328 0.8838; 0.8478 0.8520 0.1766; 0.8982 0.8958 0.4204; 0.8347 0.8746 0.6830; 0.9174 0.8761 0.9297"}}, "notes_on_the_results": {"doubts": ["The cell that is listed as the monoclinic phase is strongly distorted, and lies 25% of the way to the polar phase."]}, "run_times": ["one phase's search with PET-MAD, and its r²SCAN+rVV10 relaxations in our DFT code, 10 runs (96 atoms): 156 to 765 s each on 8 vCPUs (AMD EPYC, Intel Xeon).", "tighter r²SCAN+rVV10 relaxations of the phases in our DFT code, 3 runs (96 atoms): 33 to 88 s each on 8 vCPUs (AMD EPYC, Intel Xeon).", "r²SCAN+rVV10 single points in our DFT code, with a search for lower electronic states and Bader charges (96 atoms): 560 s on 16 vCPUs (Intel Xeon 6975P-C).", "the phases, bands and saddle relaxed again in r²SCAN, in our DFT code, with steps from PET-MAD (96 atoms): 252 s on 8 vCPUs (Intel Xeon).", "tighter r²SCAN relaxations of the phases in our DFT code (96 atoms): 390 s on 8 vCPUs (Intel Xeon).", "r²SCAN single points in our DFT code, with a search for lower electronic states (96 atoms): 192 s on 16 vCPUs (Intel Xeon).", "the phases, bands and saddle relaxed again in PBEsol, in our DFT code, with steps from PET-MAD (96 atoms): 325 s on 8 vCPUs (Intel Xeon).", "tighter PBEsol relaxations of the phases in our DFT code (96 atoms): 314 s on 8 vCPUs (Intel Xeon).", "PBEsol single points in our DFT code, with a search for lower electronic states (96 atoms): 43 s on 16 vCPUs (Intel Xeon 6975P-C).", "the phases, bands and saddle relaxed again in LDA, in our DFT code, with steps from PET-MAD (96 atoms): 134 s on 8 vCPUs (Intel Xeon).", "tighter LDA relaxations of the phases in our DFT code (96 atoms): 320 s on 8 vCPUs (Intel Xeon).", "LDA single points in our DFT code, with a search for lower electronic states (96 atoms): 20 s on 16 vCPUs (AMD EPYC).", "HSE06 single points in our DFT code, with a search for lower electronic states (96 atoms): 23 s on one H100."]}